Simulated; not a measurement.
{"formula": "CaMg2Ge", "space_group": "P4/nmm", "property": "orbital make-up of the electronic states", "method": {"name": "r²SCAN, with Löwdin's projections of the states", "program": "our DFT code", "known_error": "In our tests on 61 crystals, our DFT code and VASP agreed within 0.05 eV on a centre and 1 point on a share nine times in ten, but another choice of orbitals often changes a share by 10 to 60% of itself, and typically moves a centre by 0.1 eV, or by 0.3 for an early metal's d and 0.7 for a metal's p."}, "notes": ["Our DFT code projects the states on free atoms' orbitals, made orthogonal by Löwdin's method, and our own script averages over energy, so counts and shares are approximate.", "A shell's centre is the mean energy of the middle 80% of its filled states, over all its element's atoms, and its marks are the means around their 10% and 90% points. Its count includes its share of the bonds, so a formally empty shell has one too.", "Energies are from the Fermi level, and states are counted down to −17 eV. A shell may have gaps between its marks, so its centre is a mean and needn't be a level. Weight in a distant band can pull a mark far out, and the centre too.", "Densities of states are of both spins, and are converged to about 5%, except beside narrow peaks and in dips. Those at the Fermi level are averaged over about 0.1 eV, so beside a steep edge they take in its tail.", "The empty d shell of Ca is projected on for the shares, and not for the counts.", "The d shell of Ca is wide enough to take in part of the neighbours' states, so its weight at the Fermi level can be too high."], "caution": "Some of these results are doubtful; see the notes after them.", "values": {"filled_shells": {"Ge 4s": {"electrons_per_atom": 1.7, "centre_eV": -8.65, "lower_mark_eV": -9.5, "upper_mark_eV": -5.1}, "Ge 4p": {"electrons_per_atom": 4.5, "centre_eV": -2.44, "lower_mark_eV": -4.4, "upper_mark_eV": -1.0}}, "states_at_the_fermi_level_per_eV_per_atom": 0.14, "mean_states_per_eV_per_atom_in_ranges_from_the_fermi_level": {"−1.5 to 0 eV": 0.34, "−0.3 to 0 eV": 0.15, "0 to 0.3 eV": 0.17, "0 to 1.5 eV": 0.5}, "shares_at_the_fermi_level_percent": {"Ca 3d": 28, "Ge 4p": 5, "Ge 4s": 1, "the rest": 65}, "states_at_the_fermi_level_per_eV_per_atom_of_its_element": {"Ca 3d": 0.16, "Ge 4s": 0.007, "Ge 4p": 0.028}}, "structure": {"origin_choice": 2, "cell": {"a": 4.312, "c": 10.433}, "sites": [["Ca", "2c", 0.25, 0.25, 0.2497], ["Mg", "2a", 0.75, 0.25, 0], ["Mg", "2c", 0.25, 0.25, 0.5688], ["Ge", "2c", 0.25, 0.25, 0.8357]], "relaxed_in": "r²SCAN", "starting_structure": "a calculated one from the Alexandria database"}, "ground_state": {"method": "r²SCAN", "program": "our DFT code", "energy_above_hull_meV_per_atom": 94, "magnetic_order": "none"}, "notes_on_the_results": {"notes": ["Within 1.5 eV of the Fermi level the density of states, per eV and atom and averaged over about 0.1 eV, is highest (0.74) at +0.70 eV. Within 1.5 eV of the Fermi level it is lowest (0.14) at the Fermi level.", "The rest of the states lies in shells that aren't named, such as most elements' outer s, or in no orbital, as between the atoms. At the Fermi level it is so large that the named shells are a poor description. Most metals' empty p shells aren't projected on, so their neighbours' counts and shares take in part of that weight."]}, "run_times": {"this_property": ["Our DFT code, r²SCAN single point with density of states, 2 runs (8 atoms, 256 k-points, 1,575-point k-mesh for the density of states): 13 to 16 s each on 16 vCPUs (Intel Xeon).", "Of these, the runs added for the analysis of the shells (methods run: r²SCAN) used 4.3 vCPU-minutes.", "Of these, the runs added for the analysis of the Fermi level (methods run: r²SCAN) used 3.5 vCPU-minutes.", "A calculation may also rest on runs that weren't added for it."]}}